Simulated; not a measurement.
{"formula": "BaBi2Al4O12", "space_group": "I4/m", "property": "refractive index and optical absorption", "method": {"name": "r²SCAN by independent particles, moved to HSE06's gap, without excitons, local fields, phonons or spin–orbit coupling", "program": "dft", "known_error": "In our tests on 54 crystals with direct gaps over 1.2 eV, it missed the refractive index measured below the gap by 3% on average, while Abbe numbers were about a quarter too high, and absorption near the edge was often only half the measured."}, "notes": ["If p, d or f levels of Bi form a band edge, spin–orbit coupling mixes them, which can brighten a weak or forbidden transition, though not one that parity forbids, and can shrink the spread between polarisations.", "The onsets share the error of HSE06's gap. In our tests on 150 semiconductors to which it gave 1 to 4 eV, HSE06 missed the measured gap by 0.3 eV on average, and was up to about 1 eV too narrow in ionic ones.", "The remaining notes are on the crystal's structure and ground state.", "The gap in r²SCAN is typically 20 to 30% too narrow, by our tests."], "values": {"refractive_index_at_long_wavelengths": 1.96, "electronic_permittivity": 3.82, "refractive_index_at_589_nm": 2.01, "refractive_index_at_589_nm_by_polarisation": {"across c": 2.0, "along c": 2.04}, "birefringence_at_long_wavelengths": 0.042, "birefringence_at_589_nm": 0.036, "abbe_number": 22, "onset_of_direct_absorption_at_1_per_μm_eV": 3.77, "onset_above_band_gap_eV": 0.43, "onset_of_direct_absorption_at_10_per_μm_eV": 4.16, "direct_absorption_at_589_nm_per_μm": 0, "efficiency_of_an_ideal_solar_cell_0.5_μm_thick_by_direct_absorption_percent": 0.4}, "structure": {"cell": {"a": 10.027, "c": 9.006}, "sites": [["Ba", "4e", 0, 0, 0.2158], ["Bi", "8h", 0.1562, 0.3523, 0], ["Al", "16i", 0.1506, 0.6693, 0.166], ["O", "8h", 0.1435, 0.8008, 0], ["O", "8h", 0.152, 0.5573, 0], ["O", "16i", 0.0345, 0.3277, 0.1855], ["O", "16i", 0.1589, 0.7988, 0.3279]], "relaxed_in": "r²SCAN", "starting_structure": "a guess, made by putting other elements into another crystal's structure, and relaxing or resizing it with learned potentials"}, "ground_state": {"method": "r²SCAN", "program": "dft", "energy_above_hull_meV_per_atom": 11, "magnetic_order": "none"}, "notes_on_the_results": {"notes": ["Every transition is moved up by 1.03 eV, which makes the least direct gap 3.34 eV, as in HSE06. That is also its band gap.", "The transition across r²SCAN's least direct gap, at Γ, is forbidden or nearly so: its Kane energy 2|p|²/m is under 0.01 eV. The first transition at that point whose mean Kane energy is 1 eV or more lies 0.44 eV higher.", "Direct absorption that is under 1 per μm, but can still matter in a thick piece, begins at the least direct gap of 3.34 eV.", "Some polarisation reaches 1 per μm at 3.76 eV, and at 4.08 eV all of them do, a spread of 0.32 eV. By axis, it is first reached at 3.76 eV across c and 4.08 eV along c.", "Up to 10 eV, the mean ε₂, smoothed by 0.1 eV, has peaks of 3.3 at 4.6 eV, 2.9 at 5.2 eV and 1.7 at 7.1 eV."]}, "run_times": {"this_property": ["HSE06 single point with band energies (38 atoms, 3×3×3 k-mesh, bands at 4 k-points): 36 s on 16 vCPUs (AMD EPYC).", "r²SCAN single point with independent-particle optics (38 atoms, 45 k-points, 237 bands, k·p interpolation between the k-points): 1.8 min on 4 vCPUs (AMD EPYC).", "r²SCAN single point with independent-particle optics (38 atoms, 45 k-points, 1 k-point for the optics, 62 empty bands): 15 s on 16 vCPUs (AMD EPYC).", "Together these used 21 vCPU-minutes."]}}